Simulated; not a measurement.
{"formula": "ScZrPd3", "space_group": "C2/m", "property": "Bader charges", "method": {"name": "r²SCAN, with Bader's analysis of the density", "program": "our DFT code", "known_error": "In our tests on over 100 crystals, our DFT code's and VASP's mean charges of an element differed by 0.01 e in the median, and by about 0.3 e at most, in perchlorates, where our DFT code's match a calculation with all the electrons."}, "notes": ["Sites are numbered by element in the order of the structure's list, and are given only where an element's atoms differ by 0.05 e or more.", "A Bader charge is not an oxidation state: in a salt it's usually smaller, and in an alloy it also counts how the atoms share the space.", "Our own script averages the atoms' charges, and gives any maximum of the density on a bond between two like atoms of a non-metal or metalloid to those atoms.", "Electrons between the atoms, as in an electride, count as an atom's unless the density has a maximum there."], "structure": {"cell": {"a": 9.612, "b": 3.933, "c": 9.188, "beta": 92.9}, "sites": [["Sc", "4i", 0.1431, 0, 0.0753], ["Zr", "4i", 0.3546, 0, 0.4205], ["Pd", "4i", 0.054, 0, 0.3585], ["Pd", "4i", 0.2529, 0, 0.7525], ["Pd", "4i", 0.4412, 0, 0.1389]], "relaxed_in": "r²SCAN", "starting_structure": "a calculated one from the Alexandria database"}, "values": {"mean_charges_e": {"Sc": 1.58, "Zr": 1.59, "Pd": -1.06}, "charges_of_unlike_sites_e": {"Pd1": -1.06, "Pd2": -1.0, "Pd3": -1.11}, "mean_basin_volumes_Å3": {"Sc": 10.7, "Zr": 13.8, "Pd": 20.7}}, "ground_state": {"method": "r²SCAN", "program": "our DFT code", "energy_above_hull_meV_per_atom": 76, "magnetic_order": "none"}, "run_times": {"this_property": ["Our DFT code, r²SCAN single point with Bader charges (10 atoms, 588 k-points): 37 s on 16 vCPUs (Intel Xeon)."]}}